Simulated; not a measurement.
{"formula": "Cs4CaCd3F12", "space_group": "Im-3m", "property": "relaxed structure and formation energy", "method": {"name": "r²SCAN", "program": "dft", "known_error": "On oxides and halides in our tests, it missed measured formation enthalpies by 0.07 eV per atom and volumes by 1% on average. Its competing phases and elements may have used any of our builds. Put on one zero, their energies agreed within 0.13 meV per atom in nine of ten, but about one magnetic run in fifty ended in another state."}, "notes": ["A learned potential took the relaxation's first steps, and DFT finished it. No distortion of lower symmetry was looked for, except any that an order of spins or orbitals brings, so the crystal may be unstable against one.", "The hull is built from a list of measured and predicted phases of these elements, in the same method. Most of those were relaxed by a learned potential and then loosely by DFT, which in a few left the potential's cell as it was.", "A label such as F1 counts that element's sites, in the structure's order.", "The formation energy is relative to bcc Cs, fcc Ca, hcp Cd and F₂ molecules.", "Our list of phases has no other structure of this formula, so none was compared.", "The gap of a halide in r²SCAN is typically 25 to 35% too narrow, by our tests."], "caution": "Some of these results are doubtful; see the notes after them.", "structure": {"cell": {"a": 8.972}, "sites": [["Cs", "8c", 0.25, 0.25, 0.25], ["Ca", "2a", 0, 0, 0], ["Cd", "6b", 0, 0.5, 0.5], ["F", "12d", 0.25, 0, 0.5], ["F", "12e", 0.2509, 0, 0]], "relaxed_in": "r²SCAN", "before_relaxation": {"source": "a calculated one from the Alexandria database", "space_group": "Im-3m", "cell": {"a": 9.125}, "sites": [["Cs", "8c", 0.25, 0.25, 0.25], ["Ca", "2a", 0, 0, 0], ["Cd", "6b", 0, 0.5, 0.5], ["F", "12d", 0.25, 0, 0.5], ["F", "12e", 0.2502, 0, 0]]}}, "values": {"formation_energy_eV_per_atom": -2.983, "energy_above_hull_meV_per_atom": 0, "cohesive_energy_eV_per_atom": 3.91, "band_gap_eV": 4.74, "density_g_per_cm3": 5.23, "volume_Å3_per_atom": 18.05, "magnetic_order": "none", "dimensions_of_bonding": 3, "is_polar": false, "nearest_neighbours_Å": {"Cd–F": 2.23, "Ca–F": 2.25, "Cs–F": 3.17}, "neighbours": {"Cs": "12 F at 3.17 Å [CsF₁₂ cuboctahedron]", "Ca": "6 F at 2.25 Å [CaF₆ octahedron]", "Cd": "6 F (2 at 2.23 and 4 at 2.24 Å) [CdF₆ octahedron]", "F1": "2 Cd at 2.24 Å (180° apart) and 4 Cs at 3.17 Å", "F2": "1 Cd at 2.23 Å, 1 Ca at 2.25 Å and 4 Cs at 3.17 Å"}, "shortest_distances_of_other_pairs_Å": {"Cs–Ca": 3.88, "Cs–Cd": 3.88}, "lowest_mixture_of_other_formulas": [{"formula": "Cs3CaCd2F9", "space_group": "P-3m1", "share_of_atoms": 0.75, "formation_energy_eV_per_atom": -3.067, "structure_is_from": "Alexandria"}, {"formula": "CsCdF3", "space_group": "Pm-3m", "share_of_atoms": 0.25, "formation_energy_eV_per_atom": -2.729, "structure_is_from": "the Materials Project"}], "energy_above_that_mixture_meV_per_atom": 0}, "notes_on_the_results": {"notes": ["Through its 6 F, Ca shares corners with 6 Cd. Through its 6 F, Cd shares corners with 2 Ca and 4 Cd (Cd–F–Cd 180°). That count leaves out Cs.", "The relaxed crystal is itself among the listed phases, one from Alexandria.", "No moments survive from a start with parallel spins.", "Whether the band gap is direct is left open, since the calculated cell is nearly 4 copies of a smaller one, whose bands it folds together."]}, "run_times": {"relaxation_and_ground_state": ["The learned potential PET-MAD, first guess at the structure, which DFT may not use (20 atoms): 13 s on 4 vCPUs (Intel Xeon).", "r²SCAN single point, 2 runs (20 atoms): 16 s (5×5×5 k-mesh) and 19 s (3×3×3 k-mesh, spin-polarised) on 4 vCPUs (Intel Xeon).", "r²SCAN relaxation (20 atoms, 3×3×3 k-mesh, 4 steps): 11 s on 4 vCPUs (Intel Xeon).", "r²SCAN single point with band energies, 2 runs (20 atoms, 3×3×3 k-mesh): 5 s (bands at 2 k-points) and 27 s (bands at 19 k-points) on 4 vCPUs (Intel Xeon).", "Together these used 6.1 vCPU-minutes."]}}